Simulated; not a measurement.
{"material": "amorphous SiO₂/largely crystalline HfO₂ with an oxide layer of 75% Sr and 25% Zr", "family": "dipole layers between amorphous silica and largely crystalline hafnia", "design": {"dopant": "Sr", "codopant": "Zr", "share": 25}, "added_cations_1e14_per_cm2": {"Sr": 5.44, "Zr": 1.81}, "method": "Learned potentials made this structure. NEP89 quenched the two films, and PET-MAD relaxed them, and then, with every mass set to 25 u, melted the middle of the stack at 5000 K, held it at 3200 K for 4.5 ps, cooled it to 1400 K in 9 ps and then to 100 K, and relaxed it. r²SCAN at 500 eV (PAW, Γ point, dipole correction) then relaxed it for up to 12 steps, towards 0.12 eV/Å. Atoms tagged 0 stayed where the potentials put them, and those tagged 2 moved as one body. The undoped stacks' and crystalline oxides' values were calculated beforehand in the DFT code, with the same PAW files. A threshold shift is the vacuum step of a blank, which is the same stack with a layer of HfO₂, less this stack's.", "check_against_measurements": "This method missed its check: for six elements, differences between mean shifts were 0.32 V off, where 0.25 was allowed and predicting no change gives 0.44. That supports a large change's direction, and not its size. The other quantities are unchecked. Measured with Sr alone, in other stacks: the most negative of five caps of unknown dose (Kirsch et al., Applied Physics Letters, 2008), whose shifts were 0.25 to 0.6 V in size (Sivasubramani et al., VLSI Symposium 2007). No measured shift was compared for Zr.", "limits": "There is no silicon channel, gate metal or fixed charge, and the layer was put at the interface by hand. The potentials have no explicit long-range electrostatics. PET-MAD's energies favour large dipoles more than r²SCAN's do, so it probably exaggerates differences between layers. The slab's free faces can set its gap. The melt's height is fixed by an assumed volume for each oxide, which the added thickness mostly repeats.", "note": "This is one small glass. Its step scatters from glass to glass by 0.6 to 1.2 V, depending on the layer, so only the mean of many is a prediction. A state's shares are as the DFT code divides it among the atoms, and another division would give other shares.", "zero_of_the_shifts": "The blank only adds HfO₂ to HfO₂, which should shift nothing, yet its vacuum step lies 0.26 ± 0.05 V from that of the stack with no layer, for an unknown cause. So the zero of these shifts is unsure by about that much, and those from the blank were mostly more negative than the measured ones.", "threshold_shift_of_all_cells_V": {"mean": -1.057, "standard_error": 0.075, "cells": 128, "mean_from_the_stack_with_no_layer": -0.793}, "r2SCAN": {"vacuum_step_hafnia_less_silica_eV": -0.558, "slab_gap_eV": 4.139, "highest_filled_state_shares": {"O": 0.95, "Si": 0.0, "Hf": 0.04, "Zr": 0.0, "Sr": 0.0}, "lowest_empty_state_shares": {"O": 0.58, "Si": 0.04, "Hf": 0.18, "Zr": 0.07, "Sr": 0.14}, "threshold_shift_V": -0.793, "largest_force_left_eV_per_angstrom": 0.102, "dopants": {"Sr": {"effective_coordination_number": 4.89, "oxygen_bond_angstrom": 2.515, "share_of_its_oxygens_on_Si": 0.28, "share_of_its_oxygens_on_Hf": 0.64}, "Zr": {"effective_coordination_number": 4.92, "oxygen_bond_angstrom": 2.059, "share_of_its_oxygens_on_Si": 0.0, "share_of_its_oxygens_on_Hf": 0.82}}, "Si_O_Si_bridges": 47, "oxygens_on_one_Si": 3, "O_O_bonds": 0}, "structure_from_the_learned_potentials": {"cell_angstrom": [10.5, 10.5, 29.0], "elements": "O O O O Si O O Si O Si O Si O O O O O Si Si O O Si Si Si O Si O O O Si O O O Si Si O O O Si O Si O O Si O Si O O Si O O O O O Si O O O O O O Si O Si Si O O O Si O O Si O O Hf O O O O O Hf O Hf Hf O O O Hf Hf O Hf Hf O O Hf Hf O O O O O O O O O Hf O O Hf Hf O O O O O O O Hf O O O Hf Hf Hf O Hf Hf O O O Hf O O O Hf O O O Hf O Hf O Hf O O Zr O O Sr O Sr O O O O O Sr Sr O Zr Sr Sr", "tags": "111010101100111010101010011111110101000001110000000000011001110011110001112212122212112122222111111122121221212212112121112111222212211221112122111111111111111111", "positions_angstrom": [[2.141, 5.835, 11.522], [7.645, 8.187, 9.753], [9.63, 2.322, 12.075], [5.884, 2.443, 5.513], [0.409, 1.569, 11.467], [0.564, 1.267, 5.428], [6.889, 2.164, 11.829], [8.22, 1.629, 8.313], [8.926, 6.035, 9.292], [1.751, 5.3, 10.036], [4.979, 0.571, 7.278], [3.121, 4.092, 7.696], [6.806, 0.003, 12.96], [0.699, 8.959, 9.929], [1.179, 8.147, 12.46], [8.508, 2.124, 5.273], [5.58, 9.306, 11.255], [9.2, 8.319, 5.89], [1.59, 8.014, 8.964], [8.0, 7.351, 5.284], [5.804, 0.822, 9.946], [5.835, 0.018, 8.531], [6.471, 7.958, 10.891], [1.862, 1.843, 8.79], [3.276, 1.653, 5.644], [4.504, 7.792, 9.034], [8.497, 2.023, 9.815], [3.055, 4.784, 9.202], [10.02, 6.32, 11.776], [0.997, 6.482, 12.534], [8.34, 4.332, 11.141], [1.14, 6.495, 9.153], [7.012, 6.582, 7.561], [9.518, 5.298, 10.591], [3.934, 6.487, 6.183], [3.064, 8.219, 9.608], [9.583, 1.3, 7.51], [5.411, 6.386, 5.488], [4.66, 1.943, 6.463], [0.157, 7.94, 5.241], [6.974, 6.236, 5.96], [0.118, 10.486, 11.889], [3.146, 1.718, 9.82], [8.262, 2.724, 11.235], [1.915, 0.639, 7.698], [9.534, 1.0, 5.906], [1.792, 3.168, 7.828], [2.84, 7.321, 5.323], [8.152, 7.243, 8.521], [7.395, 0.229, 8.125], [2.162, 9.77, 5.438], [4.149, 7.168, 7.624], [7.429, 4.682, 5.642], [3.195, 5.057, 6.408], [1.643, 8.293, 5.82], [4.537, 1.211, 12.15], [5.345, 6.981, 10.161], [9.048, 9.944, 5.639], [7.467, 2.858, 7.555], [7.042, 7.472, 12.293], [0.38, 4.406, 10.233], [6.012, 0.516, 11.588], [4.41, 3.12, 7.552], [1.981, 0.748, 6.053], [3.127, 1.166, 11.362], [0.632, 1.638, 9.852], [5.437, 9.002, 8.584], [1.878, 1.953, 12.12], [7.337, 3.072, 5.947], [9.196, 7.953, 7.493], [1.437, 8.235, 7.417], [1.22, 9.37, 11.404], [2.058, 6.166, 18.047], [9.593, 8.955, 17.873], [2.196, 0.512, 23.331], [0.444, 6.91, 23.755], [7.402, 1.234, 16.218], [2.2, 9.758, 21.747], [7.461, 9.092, 15.754], [5.697, 9.766, 21.744], [9.195, 0.513, 23.329], [5.697, 7.239, 21.944], [9.138, 9.974, 19.687], [5.696, 0.516, 23.328], [3.945, 8.59, 20.023], [3.934, 5.9, 19.715], [5.696, 1.989, 21.938], [7.437, 2.159, 18.417], [7.448, 8.352, 22.227], [7.447, 4.47, 23.7], [5.696, 5.765, 23.332], [0.448, 3.098, 22.229], [3.948, 4.469, 23.704], [7.309, 0.694, 19.831], [5.829, 4.893, 19.662], [0.405, 2.065, 18.316], [4.51, 10.25, 15.153], [3.896, 3.379, 19.995], [2.346, 0.938, 17.967], [9.073, 0.892, 18.224], [0.446, 4.468, 23.7], [9.197, 7.234, 21.934], [0.433, 3.382, 20.094], [7.45, 6.912, 23.754], [5.841, 3.565, 18.067], [7.447, 3.102, 22.226], [2.196, 7.231, 21.941], [7.476, 8.706, 19.999], [3.945, 8.35, 22.231], [9.258, 4.808, 19.574], [7.447, 9.72, 23.702], [0.445, 9.718, 23.698], [3.948, 0.678, 19.876], [2.197, 1.981, 21.94], [0.218, 1.379, 16.386], [0.415, 8.636, 20.118], [3.944, 6.911, 23.759], [2.141, 4.773, 19.67], [9.198, 1.984, 21.94], [3.922, 3.163, 16.324], [5.649, 6.118, 17.945], [2.275, 10.043, 19.59], [3.946, 3.102, 22.229], [5.956, 10.228, 16.419], [7.414, 3.359, 20.093], [3.882, 7.254, 18.164], [2.196, 5.762, 23.333], [5.696, 4.517, 21.745], [3.946, 1.661, 23.755], [3.948, 9.719, 23.704], [3.854, 2.274, 18.288], [7.445, 1.663, 23.753], [9.194, 9.762, 21.744], [3.861, 6.393, 16.176], [5.614, 10.002, 19.666], [9.197, 4.511, 21.743], [0.446, 1.659, 23.758], [0.474, 5.957, 20.027], [0.495, 7.385, 18.529], [1.992, 3.473, 18.093], [9.196, 5.764, 23.326], [6.288, 4.491, 14.917], [0.447, 8.347, 22.226], [2.199, 4.51, 21.748], [5.55, 1.0, 18.0], [9.199, 10.437, 16.304], [10.286, 9.59, 14.966], [5.406, 8.88, 17.865], [1.788, 4.878, 15.948], [7.55, 5.864, 19.738], [5.249, 8.489, 13.596], [2.661, 10.096, 11.452], [9.618, 6.102, 17.899], [2.197, 8.707, 17.973], [0.51, 0.618, 19.75], [1.073, 5.968, 14.004], [7.613, 7.414, 17.778], [8.846, 8.921, 13.156], [9.168, 3.36, 18.121], [5.152, 4.783, 16.371], [6.073, 2.254, 14.168], [2.02, 10.31, 15.81]]}, "structure_after_r2SCAN": {"cell_angstrom": [10.5, 10.5, 29.0], "elements": "O O O O Si O O Si O Si O Si O O O O O Si Si O O Si Si Si O Si O O O Si O O O Si Si O O O Si O Si O O Si O Si O O Si O O O O O Si O O O O O O Si O Si Si O O O Si O O Si O O Hf O O O O O Hf O Hf Hf O O O Hf Hf O Hf Hf O O Hf Hf O O O O O O O O O Hf O O Hf Hf O O O O O O O Hf O O O Hf Hf Hf O Hf Hf O O O Hf O O O Hf O O O Hf O Hf O Hf O O Zr O O Sr O Sr O O O O O Sr Sr O Zr Sr Sr", "tags": "111010101100111010101010011111110101000001110000000000011001110011110001112212122212112122222111111122121221212212112121112111222212211221112122111111111111111111", "positions_angstrom": [[2.096, 5.844, 11.528], [7.638, 8.158, 9.77], [9.609, 2.365, 12.06], [5.884, 2.443, 5.513], [0.379, 1.597, 11.452], [0.564, 1.267, 5.428], [6.848, 2.222, 11.792], [8.22, 1.629, 8.313], [8.932, 6.007, 9.22], [1.74, 5.313, 10.032], [4.979, 0.571, 7.278], [3.121, 4.092, 7.696], [6.801, 0.061, 12.914], [0.682, 8.999, 9.901], [1.131, 8.178, 12.425], [8.508, 2.124, 5.273], [5.564, 9.338, 11.237], [9.2, 8.319, 5.89], [1.586, 8.04, 8.966], [8.0, 7.351, 5.284], [5.796, 0.848, 9.926], [5.835, 0.018, 8.531], [6.44, 7.97, 10.904], [1.862, 1.843, 8.79], [3.276, 1.653, 5.644], [4.499, 7.806, 9.03], [8.498, 2.014, 9.814], [3.045, 4.79, 9.2], [9.977, 6.368, 11.677], [0.917, 6.523, 12.483], [8.32, 4.351, 11.095], [1.146, 6.521, 9.162], [7.012, 6.582, 7.561], [9.505, 5.301, 10.536], [3.934, 6.487, 6.183], [3.063, 8.262, 9.592], [9.583, 1.3, 7.51], [5.411, 6.386, 5.488], [4.66, 1.943, 6.463], [0.157, 7.94, 5.241], [6.974, 6.236, 5.96], [0.08, 10.519, 11.872], [3.138, 1.737, 9.817], [8.238, 2.748, 11.215], [1.915, 0.639, 7.698], [9.534, 1.0, 5.906], [1.792, 3.168, 7.828], [2.84, 7.321, 5.323], [8.152, 7.243, 8.521], [7.395, 0.229, 8.125], [2.162, 9.77, 5.438], [4.149, 7.168, 7.624], [7.429, 4.682, 5.642], [3.195, 5.057, 6.408], [1.643, 8.293, 5.82], [4.509, 1.242, 12.127], [5.322, 6.996, 10.162], [9.048, 9.944, 5.639], [7.467, 2.858, 7.555], [6.986, 7.496, 12.314], [0.371, 4.412, 10.201], [5.985, 0.56, 11.568], [4.41, 3.12, 7.552], [1.981, 0.748, 6.053], [3.095, 1.19, 11.358], [0.626, 1.645, 9.841], [5.445, 9.0, 8.569], [1.847, 1.986, 12.107], [7.337, 3.072, 5.947], [9.196, 7.953, 7.493], [1.437, 8.235, 7.417], [1.177, 9.405, 11.385], [1.718, 6.386, 17.991], [9.237, 9.183, 17.817], [1.84, 0.754, 23.272], [0.088, 7.152, 23.696], [7.084, 1.442, 16.118], [1.844, 10.0, 21.688], [7.106, 9.271, 15.69], [5.341, 10.008, 21.684], [8.84, 0.755, 23.27], [5.341, 7.48, 21.885], [8.784, 10.202, 19.63], [5.34, 0.757, 23.268], [3.591, 8.828, 19.956], [3.583, 6.141, 19.672], [5.34, 2.23, 21.878], [7.09, 2.396, 18.379], [7.092, 8.594, 22.168], [7.091, 4.712, 23.641], [5.34, 6.007, 23.273], [0.092, 3.34, 22.17], [3.592, 4.711, 23.644], [6.959, 0.933, 19.784], [5.48, 5.121, 19.609], [0.056, 2.29, 18.278], [4.265, 10.443, 15.041], [3.557, 3.62, 19.94], [2.004, 1.16, 17.916], [8.716, 1.117, 18.161], [0.091, 4.71, 23.641], [8.841, 7.476, 21.875], [0.076, 3.619, 20.029], [7.094, 7.154, 23.695], [5.493, 3.787, 18.011], [7.092, 3.344, 22.167], [1.841, 7.473, 21.882], [7.117, 8.946, 19.927], [3.59, 8.592, 22.172], [8.913, 5.044, 19.516], [7.091, 9.962, 23.643], [0.089, 9.959, 23.638], [3.604, 0.916, 19.814], [1.841, 2.223, 21.88], [-0.118, 1.595, 16.335], [0.067, 8.871, 20.054], [3.589, 7.153, 23.7], [1.795, 5.013, 19.622], [8.842, 2.226, 21.88], [3.58, 3.38, 16.276], [5.298, 6.338, 17.896], [1.926, 10.269, 19.532], [3.59, 3.343, 22.17], [5.635, 10.449, 16.366], [7.063, 3.593, 20.034], [3.54, 7.475, 18.117], [1.84, 6.003, 23.273], [5.34, 4.758, 21.686], [3.59, 1.903, 23.696], [3.592, 9.961, 23.645], [3.512, 2.493, 18.254], [7.09, 1.904, 23.693], [8.838, 10.003, 21.685], [3.543, 6.604, 16.11], [5.271, 10.236, 19.609], [8.842, 4.753, 21.684], [0.091, 1.901, 23.699], [0.126, 6.2, 19.974], [0.148, 7.611, 18.469], [1.658, 3.687, 18.064], [8.84, 6.006, 23.267], [5.95, 4.718, 14.856], [0.092, 8.589, 22.167], [1.843, 4.752, 21.688], [5.222, 1.229, 17.937], [8.881, 10.664, 16.257], [10.02, 9.761, 14.981], [5.05, 9.103, 17.799], [1.468, 5.015, 15.942], [7.202, 6.096, 19.684], [5.234, 8.597, 13.648], [2.62, 10.128, 11.447], [9.271, 6.327, 17.846], [1.845, 8.935, 17.908], [0.158, 0.851, 19.696], [0.881, 6.026, 13.952], [7.262, 7.629, 17.734], [8.773, 8.965, 13.15], [8.818, 3.585, 18.065], [4.808, 4.993, 16.312], [5.925, 2.475, 14.089], [1.732, 10.525, 15.764]]}, "run_times": ["melt and quench of 2 cells with the learned potential PET-MAD, 64 runs (162 atoms): 3,407 to 6,170 s each on 4 vCPUs (AMD EPYC).", "r²SCAN relaxation, 128 runs (162 atoms): 111 to 1,262 s each on 16 vCPUs (AMD EPYC, Intel Xeon).", "HSE06 single point, 4 runs (162 atoms): 439 to 702 s each on 16 vCPUs (AMD EPYC)."]}